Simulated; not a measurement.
{"formula": "Ge4Se3S", "space_group": "P-1", "property": "point defect", "of": {"defect": "La on Ge's site", "site": ["Ge", "2i", 0.244, 0.8698, 0.3799]}, "method": {"name": "DD-RSH-CAM supercell at one k-point, with the atoms relaxed from where r²SCAN+rVV10 left them after a search in PBEsol, and corrected for its size, with r²SCAN+rVV10's changes of energy in a larger supercell of 144 atoms", "program": "VASP 6.6.1, with our DFT code for the band gap and the permittivities, and pydefect 0.10.1 for the correction", "known_error": "Seventeen donors' levels were 0.19 eV from measured ones on average, but the six deeper than 0.1 eV were 0.4 off and the worst 1.7; those tests had no larger supercell and no relaxation in the hybrid. This method failed a later check on impurities of many sorts, though it would have passed without the cases in Ge. It missed 6 of 24 measured levels, and we allowed at most a fifth. With each missed one put at a band edge, it was off by 19% of the gap on average, and a guess of mid-gap by 28%. That leaves out 82 more, which it hadn't settled or hadn't been run for. Of the 17 in hosts other than Ge it missed 3, and was off by 14%, against that guess's 25%."}, "notes": ["Only the nearest neighbours are listed, so longer bonds may be left out. An element's sites are numbered in the order in which the structure lists them.", "A shallow level's depth isn't the hybrid's own, since the model takes its mass and permittivity from the study in r²SCAN.", "The remaining notes are on the crystal's structure and ground state.", "The gap in r²SCAN+rVV10 is typically 20 to 30% too narrow, by our tests."], "caution": "Some of these results are doubtful; see the notes after them.", "structure": {"cell": {"a": 5.877, "b": 5.877, "c": 11.481, "alpha": 101.78, "beta": 102.24, "gamma": 100.62}, "sites": [["Ge", "2i", 0.1279, 0.2457, 0.1247], ["Ge", "2i", 0.2415, 0.6162, 0.6207], ["Ge", "2i", 0.244, 0.8698, 0.3799], ["Ge", "2i", 0.3624, 0.255, 0.8678], ["Se", "2i", 0.2074, 0.6968, 0.1511], ["Se", "2i", 0.2975, 0.8065, 0.8499], ["Se", "2i", 0.3034, 0.2988, 0.3547], ["S", "2i", 0.1889, 0.2113, 0.6501]], "relaxed_in": "r²SCAN+rVV10", "starting_structure": "an ordered model of a disordered alloy, made by putting other elements into a structure from the Materials Project or the Crystallography Open Database and relaxing it with the learned potential PET-OMat"}, "values": {"host_band_gap_eV": 1.45, "stable_charges": [1, 0], "further_charges_may_be_stable": true, "transition_levels": [{"charges": "+1/0", "above_valence_band_eV": 1.44, "below_conduction_band_eV": 0.01, "kind": "shallow donor"}]}, "ground_state": {"method": "r²SCAN+rVV10", "program": "our DFT code", "energy_above_hull_meV_per_atom": 31, "magnetic_order": "none"}, "notes_on_the_results": {"notes": ["Charges from +1 to −1 were calculated, in a supercell of 64 atoms whose images lie 11.8 Å apart. There, at one mean-value k-point, away from Γ, VASP relaxed 33 defect structures with PBEsol, and then, with r²SCAN+rVV10, the best at each charge that the defect held. A relaxation stops, often at its first step in the second functional, once it is predicted to gain under 4 meV more in the first or 8 meV in the second, and that gain is counted. One that runs out of steps may have up to 50 meV left. The size correction (after Kumagai and Oba) uses a static permittivity of 17 to 22 by axis. Each of three sites of Ge had its own search through the charges. The numbers here are for the site Ge3, on which the defect costs least in r²SCAN+rVV10, to within 0.05 eV, at a charge of +1. Of the four sites that Ge has, only three were calculated.", "VASP then relaxed the perfect cell and two of the defect's structures in DD-RSH-CAM, on the same lattice but without dispersion forces. The perfect cell's atoms moved by up to 0.03 Å, which gained 0.08 eV, and the defect's structures were given the same moves beforehand. The valence-band top is the perfect cell's highest level, moved by r²SCAN's step from its k-point to the true top. The gap of 1.45 eV is DD-RSH-CAM's by our DFT code on r²SCAN's structure, plus the 0.04 eV by which relaxing widened it at the cell's k-point. DD-RSH-CAM's share of exact exchange falls from 100% at short range to 8% at long range, which is the inverse of the crystal's electronic permittivity, and is half way between at 0.4 Å.", "With r²SCAN+rVV10, VASP also relaxed the states that are stable or nearly so in a larger supercell, of 144 atoms whose images lie 15.6 Å apart, and corrected them likewise. That changed their energies by 0.00 eV at +1. DD-RSH-CAM wasn't run in that cell, and its energies at those charges are given the same changes.", "As the Fermi level rises through the gap, the defect's charge goes from +1 to 0. (+1/0) is shallow: no deeper state of its electron was found, and a hydrogen-like model with a calculated band mass of 0.28 free-electron masses binds it by roughly 0.011 eV. No negative state was found to be stable in the gap.", "Counting from the valence-band top, the study from r²SCAN+rVV10's energies, in HSE06's gap of 1.5 eV, has (+1/0) shallow, about 0.011 eV from the conduction-band bottom by a hydrogen-like model.", "At a charge of +1, it has 3 S at 2.92 to 3.17 Å, 4 Se at 3.00 to 3.34 Å and 2 Ge at 3.18 Å, where Ge had 1 S at 2.42 Å and 2 Se at 2.55 Å, and lies 0.6 Å off the site.", "In DD-RSH-CAM some of the charge is in a band at a charge of 0, so that state is left out.", "The defect's own relaxation in DD-RSH-CAM gained 0.01 eV at +1.", "Where La has a partly filled d or f shell, its levels are less sure, since its starting structures and spins come from semilocal functionals, and a hybrid too can misplace such a shell. At a charge of −1 the extra electrons spread widely from each of the search's usual starting structures that settled in PBEsol, whose conduction band lies too low. So four distorted starting structures were relaxed again at a k-point where that band lies 0.61 eV higher. None gave a settled structure with those electrons localised in the gap. A DX centre isn't ruled out.", "The levels on the other sites are only for information, and are from r²SCAN+rVV10's energies in the first supercell, counted from HSE06's valence-band top. On Ge2 it costs 0.05 eV more in mid-gap, and has (+1/0) shallow, about 0.011 eV from the conduction-band bottom by a hydrogen-like model. On Ge1 it costs 0.11 eV more in mid-gap, and has (+1/0) shallow, about 0.011 eV from the conduction-band bottom by a hydrogen-like model.", "These further numbers aren't settled. A state at a charge of 0 isn't counted, since some of the charge is in a band. If it is counted, then by DD-RSH-CAM's own states, at +1 and 0, (+1/0) lies 0.11 eV below the conduction-band bottom. The energy of so spread an electron depends on the cell. At its one k-point, the perfect crystal's lowest empty level lies 0.14 eV above the conduction-band bottom, and the electron gains up to 0.13 eV by exchange with itself.", "The functionals r²SCAN+rVV10, HSE06 and DD-RSH-CAM agree that this defect can turn positive (a donor level), and that it is stable at a charge of +1 and 0. A level counts here however deep it is, and needn't dope the crystal. Further charges may be stable in each. The one level that can be compared is (+1/0): r²SCAN+rVV10, HSE06 and DD-RSH-CAM make it shallow by the same hydrogen-like model, and differ by under 1% of the gap. These results aren't independent: each hybrid starts from r²SCAN+rVV10's structures and spins and tries no other charge, and r²SCAN+rVV10 takes HSE06's band edges."]}, "run_times": {"this_property": ["Our DFT code, r²SCAN DFPT permittivity and Born charges with their ground state (16 atoms, 84 k-points, 216-point k-mesh for the density and further k-points of its own for the field's response): 14 s on one H100 GPU.", "Our DFT code, RPA@r²SCAN dielectric matrix at one q-point with its ground state (16 atoms, 2 k-points, 1,537 empty bands, 150 eV screening cutoff): 32 s on 16 vCPUs (AMD EPYC).", "Our DFT code, DD-RSH-CAM single point (16 atoms, 60 k-points): 3.9 min on 32 vCPUs (AMD EPYC).", "Our DFT code, DD-RSH-CAM's screened stand-in single point with band energies (16 atoms, 60 k-points, bands at 9 k-points): 11 min on 32 vCPUs (Intel Xeon).", "Our DFT code, r²SCAN single point (16 atoms, 32 k-points): 13 s on 4 vCPUs (AMD EPYC).", "Our DFT code, r²SCAN single point (16 atoms, 140 k-points): 18 s on 16 vCPUs (AMD EPYC).", "Our DFT code, r²SCAN single point with band energies, 3 runs (16 atoms): from 8 s (60 k-points, bands at 4 k-points) to 20 s (32 k-points, bands at 133 k-points) on 16 vCPUs (AMD EPYC), summing to 41 s.", "Our DFT code, r²SCAN single point with band energies (16 atoms, 32 k-points, bands at 15 k-points): 17 s on 4 vCPUs (AMD EPYC).", "Our DFT code, HSE06 single point with band energies (16 atoms, 60 k-points, bands at 9 k-points): 6.8 min on 32 vCPUs (AMD EPYC).", "Our DFT code, r²SCAN DFPT Γ-point phonons, permittivity and Born charges with their ground state (16 atoms, 84 k-points, 216-point k-mesh for the density and further k-points of its own for the field's response): 7.6 min on 16 vCPUs (AMD EPYC).", "pydefect, finite-size charge corrections, 32 runs: 1 to 5 s each on 4 vCPUs (AMD EPYC), summing to 84 s.", "Its runs, timed or not, include those on the perfect crystal, and the semilocal search for the defect's structures."]}}